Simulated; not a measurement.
{"conductor": "Al3Sc (L12)", "space_group": "Pm-3m (221)", "shape": "a free-standing (100) film with both faces ending in Al", "atoms_in_the_bare_cut's_repeat": "Al8Sc2", "cover_on_the_upper_face": "O", "nominal_thickness_nm_at_r²SCAN's_lattice": 1.02, "series": ["The (100) films of Al3Sc (L12) with both faces ending in Al, with O on the upper face", "Covers on the 1.02 nm (100) film of Al3Sc (L12) with both faces ending in Al"], "about": "The ballistic conductance counts the channels that are open along the current, with the atoms at rest. It's the most that this perfect periodic structure could pass, with ideal contacts, and isn't a resistivity: a real line conducts far less once it's longer than a mean free path, and roughness can scatter its surface's states most.", "method": "Plane-wave PAW DFT in VASP, in r²SCAN, PBEsol and RPBE, at 450 eV, with the datasets O, Al and Sc_sv, about 13 Å of vacuum and no dipole correction. The structure is r²SCAN's, and in PBEsol and RPBE it's scaled evenly to that method's own bulk volume, without being relaxed again. The self-consistent run, which gives the work function, has a Gaussian smearing of 0.06 eV, and k-points that span 60 Å or more. In its fixed potential we took the bands and their slopes at 940 k-points in r²SCAN, on a mesh that is 3 times as fine near the Fermi level. Our own script then continued each level linearly across its cell of that mesh, found the chemical potential at 300 K, and averaged the number of open channels over the electrons' energies. The bulk's values are calculated likewise, along the same direction. The nominal thickness is that of a layer that holds the conductor's atoms at the bulk's mean volume for an atom. The adsorption energy is over the bare film and half of a molecule of O2, at 0 K and with no zero-point energy, so a negative one binds. 1 fΩ m² is 10⁻¹⁵ Ω m², and one quantum is 77.5 µS.", "structure_found_by": "It's a flat cut through the crystal. It keeps r²SCAN's bulk lattice along its plane, in the shortest repeat. PBEsol relaxed all its atoms, both as cut and from a shaken start with no symmetry. The shaken one ended no lower, to within 5 meV, so r²SCAN then relaxed the other. Longer repeats and other packings weren't searched, so it needn't be the lowest form, and a real film might reconstruct or break up. One O atom in each repeat was then set on the upper face at 6 places in turn, and the whole film was shaken and relaxed in PBEsol. Those ended up to 0.00 eV apart, and r²SCAN relaxed the lowest, in any symmetry that it nearly had and that cost it no energy. Other coverages, other orders and starts beneath the face weren't tried. The cover has one atom in each repeat of the bare film, or 6.0 per nm². It's perfectly ordered, so it changes the bands but scatters nothing. Its atoms lie 4.1 Å apart, in rows that are 4.1 Å apart and run at 0° to [010] and 45° to [011]. r²SCAN's relaxation has 0.1 eV of smearing, and k-points that span 40 Å or more. With those it also tried a start with parallel moments and one with mixed signs. No moment of 0.1 μB stayed that lowers the cell by 3 meV, so the final runs start with no spin.", "tests": "Our sums gave free electrons' exact conductance within 1% in one, two and three dimensions, but they can miscount at a node or a small gap, usually upwards, unless the mesh there is very fine. Several metals' bulk conductances are within about 1% of those that a second code, our DFT code, gave by another method, and CoSi's and CuAl2's within 3%. A finer mesh moved most tested bulks' by at most about 1%. In seven films, of Cu, Ru, Mo, NiAl, MoP, CoSi and NbAs, a cutoff of 600 eV, 5 Å more vacuum, denser k-points or a finer mesh for the bands moved r²SCAN's conductance by at most 1.1%, its excess energy by 0.4% and its work function by 0.03 eV (0.7%). ", "lab_check": "The conductance hasn't been checked against measurements. The work functions missed our check, on 24 clean faces of ten elements, in films of 1.5 nm or more, against Derry, Kern and Worth's recommended values (as arXiv:1902.07811 quotes them). On average r²SCAN's were 0.28 eV (5.9%) off, PBEsol's 0.20 eV (4.2%) and RPBE's 0.41 eV (8.7%), mostly too low, where our mark was 5%. Their changes between faces were 38 to 43% off, against a mark of 35%, though about 89% had the right sign.", "results": {"r²SCAN": {"ballistic_conductance_along": {"[010]": {"in_quanta_of_2e2_over_h_per_nm_of_width": 5.74, "per_area_of_the_cross_section_per_fOhm_m2": 0.435, "the_bulk's_per_fOhm_m2": 0.581, "over_the_bulk's": 0.75, "over_the_bare_film's": 0.829, "quanta_with_the_chemical_potential_shifted_by_eV": {"-0.2": 4.37, "-0.1": 4.8, "+0.1": 5.9, "+0.2": 5.66}, "conductivity_over_the_bulk's_if_all_states_had_one_lifetime": 0.642}, "[011]": {"in_quanta_of_2e2_over_h_per_nm_of_width": 5.94, "per_area_of_the_cross_section_per_fOhm_m2": 0.451, "the_bulk's_per_fOhm_m2": 0.571, "over_the_bulk's": 0.789, "over_the_bare_film's": 0.848, "quanta_with_the_chemical_potential_shifted_by_eV": {"-0.2": 4.3, "-0.1": 4.9, "+0.1": 6.35, "+0.2": 6.0}, "conductivity_over_the_bulk's_if_all_states_had_one_lifetime": 0.682}}, "density_of_states_at_the_chemical_potential_per_eV_and_atom_of_the_conductor": 0.277, "the_bulk's_density_of_states": 0.291, "mean_of_the_two_faces'_work_functions_eV": 4.71, "adsorption_energy_eV_per_atom": -4.01}, "PBEsol": {"lengths_scaled_by": 0.9967, "ballistic_conductance_along": {"[010]": {"in_quanta_of_2e2_over_h_per_nm_of_width": 5.67, "per_area_of_the_cross_section_per_fOhm_m2": 0.431, "the_bulk's_per_fOhm_m2": 0.584, "over_the_bulk's": 0.738, "over_the_bare_film's": 0.828, "quanta_with_the_chemical_potential_shifted_by_eV": {"-0.2": 4.33, "-0.1": 4.71, "+0.1": 5.93, "+0.2": 5.57}, "conductivity_over_the_bulk's_if_all_states_had_one_lifetime": 0.622}, "[011]": {"in_quanta_of_2e2_over_h_per_nm_of_width": 5.95, "per_area_of_the_cross_section_per_fOhm_m2": 0.453, "the_bulk's_per_fOhm_m2": 0.576, "over_the_bulk's": 0.785, "over_the_bare_film's": 0.855, "quanta_with_the_chemical_potential_shifted_by_eV": {"-0.2": 4.26, "-0.1": 4.77, "+0.1": 6.37, "+0.2": 5.67}, "conductivity_over_the_bulk's_if_all_states_had_one_lifetime": 0.664}}, "density_of_states_at_the_chemical_potential_per_eV_and_atom_of_the_conductor": 0.298, "the_bulk's_density_of_states": 0.31, "mean_of_the_two_faces'_work_functions_eV": 4.68, "adsorption_energy_eV_per_atom": -3.85}, "RPBE": {"lengths_scaled_by": 1.0122, "ballistic_conductance_along": {"[010]": {"in_quanta_of_2e2_over_h_per_nm_of_width": 5.73, "per_area_of_the_cross_section_per_fOhm_m2": 0.429, "the_bulk's_per_fOhm_m2": 0.574, "over_the_bulk's": 0.748, "over_the_bare_film's": 0.798, "quanta_with_the_chemical_potential_shifted_by_eV": {"-0.2": 4.25, "-0.1": 4.74, "+0.1": 5.86, "+0.2": 5.58}, "conductivity_over_the_bulk's_if_all_states_had_one_lifetime": 0.638}, "[011]": {"in_quanta_of_2e2_over_h_per_nm_of_width": 5.9, "per_area_of_the_cross_section_per_fOhm_m2": 0.442, "the_bulk's_per_fOhm_m2": 0.562, "over_the_bulk's": 0.787, "over_the_bare_film's": 0.815, "quanta_with_the_chemical_potential_shifted_by_eV": {"-0.2": 4.19, "-0.1": 4.77, "+0.1": 6.28, "+0.2": 5.66}, "conductivity_over_the_bulk's_if_all_states_had_one_lifetime": 0.674}}, "density_of_states_at_the_chemical_potential_per_eV_and_atom_of_the_conductor": 0.31, "the_bulk's_density_of_states": 0.328, "mean_of_the_two_faces'_work_functions_eV": 4.58, "adsorption_energy_eV_per_atom": -3.55}}, "agreement_on_the_conductance_per_area": {"[010]": {"range_across_methods_as_percent_of_their_mean": 1, "it_is": "below the bulk's in every method"}, "[011]": {"range_across_methods_as_percent_of_their_mean": 2, "it_is": "below the bulk's in every method"}}, "inside_the_film": {"about": "In r²SCAN. The shares of the conductance along [010] weigh each state by its projections on the atoms' spheres, which favour d orbitals.", "layers": 5, "spacings_of_the_top_layers_in_the_bulk_and_here_A": [[2.043, 2.098], [2.043, 2.042], [2.043, 2.062]], "the_cover": {"atoms_per_nm2": 6.0, "height_over_the_conductor's_highest_atom_A": 1.05, "bonds_within_1.25_times_its_shortest_A": {"Al": [1.76, 1.76]}, "percent_of_the_conductance": 5.8}, "percent_of_the_conductance_by_layer_from_the_top": [["Al2", 7.2], ["AlSc", 28.7], ["Al2", 8.2], ["AlSc", 35.0], ["Al2", 15.0]]}, "structure_in_r²SCAN": {"repeat_A": [[4.0866, 0.0, 0.0], [0.0, 4.0866, 0.0]], "currents'_directions": {"[010]": [1.0, 0.0, 0.0], "[011]": [0.707, 0.707, 0.0]}, "atoms_A": [["Al", 2.203, 3.976, 7.432], ["Al", 0.149, 1.921, 7.432], ["Al", 2.199, 1.925, 9.465], ["Sc", 0.157, 3.968, 9.51], ["Al", 2.193, 3.958, 11.549], ["Al", 0.166, 1.931, 11.549], ["Al", 2.205, 1.919, 13.554], ["Sc", 0.162, 3.963, 13.629], ["Al", 2.112, 4.163, 15.689], ["Al", -0.039, 2.012, 15.689], ["O", -1.238, 1.276, 16.741]]}, "run_times": ["r²SCAN relaxation of a bulk crystal, in VASP, 3 runs (1 to 4 atoms): 12 to 28 s each on 16 vCPUs (AMD EPYC).", "r²SCAN bands of a bulk crystal, in VASP (4 atoms): 249 s on 32 vCPUs (Intel Xeon).", "PBEsol relaxation of a bulk crystal, in VASP, 4 runs (1 to 4 atoms): 6 to 19 s each on 16 vCPUs (AMD EPYC).", "PBEsol bands of a bulk crystal, in VASP (4 atoms): 132 s on 32 vCPUs (AMD EPYC).", "RPBE relaxation of a bulk crystal, in VASP, 4 runs (1 to 4 atoms): 6 to 17 s each on 16 vCPUs (AMD EPYC).", "RPBE bands of a bulk crystal, in VASP (4 atoms): 50 s on 32 vCPUs (AMD EPYC).", "PBEsol relaxation of a film, in VASP, 9 runs (10 to 11 atoms): 65 to 1,612 s each on 16 vCPUs (AMD EPYC, Intel Xeon).", "r²SCAN relaxation of a film, in VASP, 2 runs (10 to 11 atoms): 223 to 574 s each on 16 vCPUs (AMD EPYC).", "r²SCAN single point of a film, in VASP, 5 runs (10 to 11 atoms): 138 to 377 s each on 16 vCPUs (AMD EPYC, Intel Xeon).", "r²SCAN bands of a film, in VASP, 2 runs (10 to 11 atoms): 2,271 to 3,751 s each on 16 vCPUs (AMD EPYC).", "r²SCAN single point of a bulk crystal, in VASP, 2 runs (1 to 4 atoms): 20 to 131 s each on 16 vCPUs (AMD EPYC).", "PBEsol bands of a film, in VASP, 2 runs (10 to 11 atoms): 917 to 1,469 s each on 16 vCPUs (AMD EPYC).", "PBEsol single point of a bulk crystal, in VASP, 2 runs (1 to 4 atoms): 5 to 25 s each on 16 vCPUs (AMD EPYC).", "RPBE bands of a film, in VASP, 2 runs (10 to 11 atoms): 976 to 2,251 s each on 16 vCPUs (AMD EPYC).", "RPBE single point of a bulk crystal, in VASP, 2 runs (1 to 4 atoms): 37 to 124 s each on 16 vCPUs (AMD EPYC).", "PBEsol relaxation of a film, in VASP, which ended unfinished, 2 runs (11 atoms): 1,028 to 1,175 s each on 16 vCPUs (AMD EPYC).", "r²SCAN relaxation of a molecule, in VASP, 2 runs (2 atoms): 24 to 63 s each on 16 vCPUs (AMD EPYC).", "r²SCAN single point of a molecule, in VASP (2 atoms): 34 s on 16 vCPUs (AMD EPYC).", "PBEsol single point of a film, in VASP (10 atoms): 68 s on 16 vCPUs (AMD EPYC).", "PBEsol relaxation of a molecule, in VASP, 2 runs (2 atoms): 14 to 30 s each on 16 vCPUs (AMD EPYC).", "PBEsol single point of a molecule, in VASP (2 atoms): 14 s on 16 vCPUs (AMD EPYC).", "RPBE single point of a film, in VASP (10 atoms): 99 s on 16 vCPUs (AMD EPYC).", "RPBE relaxation of a molecule, in VASP, 2 runs (2 atoms): 17 to 28 s each on 16 vCPUs (AMD EPYC).", "RPBE single point of a molecule, in VASP (2 atoms): 13 s on 16 vCPUs (AMD EPYC)."]}